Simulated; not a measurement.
{"formula": "Sr2ScReO6", "space_group": "P2_1/c", "property": "refractive index and optical absorption", "method": {"name": "r²SCAN by independent particles, moved to HSE06's gap, without excitons, local fields, phonons or spin–orbit coupling", "program": "dft", "known_error": "We have no test on magnets, and in our tests on 54 other crystals with direct gaps over 1.2 eV, it missed the refractive index measured below the gap by 3% on average."}, "notes": ["Spin–orbit coupling, which is left out, may change the gap and this spectrum.", "The onsets share the error of HSE06's gap. In our one test on a magnet of a 4d or 5d metal HSE06's gap was about 2 eV wider than the measured one, and in 44 magnetic insulators of 3d metals it missed by 0.7 eV on average.", "The remaining notes are on the crystal's structure and ground state.", "The magnetic orders were compared without spin–orbit coupling, which is strong on Re, and can change which is lowest.", "r²SCAN can choose the wrong magnetic order, or give one to a crystal that really has none."], "caution": "Some of these results are doubtful; see the notes after them.", "structure": {"cell": {"a": 5.703, "b": 5.668, "c": 9.771, "beta": 125.72}, "sites": [["Sr", "4e", 0.2457, 0.0107, 0.7501], ["Sc", "2a", 0, 0, 0], ["Re", "2d", 0.5, 0, 0.5], ["O", "4e", 0.2113, 0.2326, 0.4706], ["O", "4e", 0.3136, 0.0027, 0.2596], ["O", "4e", 0.2453, 0.7456, 0.4721]], "relaxed_in": "r²SCAN", "starting_structure": "a calculated one from the Open Quantum Materials Database"}, "values": {"refractive_index_at_long_wavelengths": 2.82, "electronic_permittivity": 8.02, "refractive_index_at_589_nm": 1.47, "refractive_index_at_589_nm_by_polarisation": {"at 35° from c": 0.53, "at 36° from a": 1.44, "at 45° from b": 2.58}, "birefringence_at_long_wavelengths": 0.699, "birefringence_at_589_nm": 2.046, "abbe_number": null, "onset_of_direct_absorption_at_1_per_μm_eV": 1.36, "onset_above_band_gap_eV": 0.04, "onset_of_direct_absorption_at_10_per_μm_eV": 1.49, "direct_absorption_at_589_nm_per_μm": 25, "efficiency_of_an_ideal_solar_cell_0.5_μm_thick_by_direct_absorption_percent": 31.8}, "ground_state": {"method": "r²SCAN", "program": "dft", "energy_above_hull_meV_per_atom": 0, "magnetic_order": "antiferromagnetic"}, "notes_on_the_results": {"notes": ["Every transition is moved up by 1.15 eV, which makes the least direct gap 1.34 eV, as in HSE06. That is also its band gap, to within 0.02 eV.", "The transition across r²SCAN's least direct gap is forbidden or nearly so: its Kane energy 2|p|²/m is under 0.01 eV. No transition at that point up to 3.0 eV higher has a mean Kane energy of 1 eV.", "Some polarisation reaches 1 per μm at 1.34 eV, and at 1.44 eV all of them do, a spread of 0.10 eV. The first polarisation lies at 29° from c and the last at 32° from b, 87° apart.", "Up to 8 eV, the mean ε₂, smoothed by 0.1 eV, has 6 peaks, of which the lowest in energy and the most prominent are 20 at 1.6 eV, 4.3 at 2.4 eV, 3.9 at 2.9 eV and 4.5 at 5.0 eV.", "Light of 589 nm lies above the direct gap, so the index there is the real part of a complex one, which we haven't tested and which can change fast with the wavelength. The mean index rises by 0.2961 from 656 to 486 nm, for an Abbe number of 1.5, which doesn't count, since the crystal absorbs at or near those wavelengths.", "The mean indices, the absorption, its onsets and the efficiency are from n and k averaged over the three principal polarisations, whose permittivities are the eigenvalues of the complex tensor. The electronic permittivity is the mean of those eigenvalues in the static limit, and so needn't be the mean index squared. At 589 nm the three polarisations have indices of 0.31, 1.60 and 2.49, and coefficients 4πk/λ of 35, 36 and 3.0 per μm. The principal polarisations aren't all linear here, so their indices differ from those of linear ones, which give the birefringence. The onsets that are given for single polarisations are for linear ones, which needn't be these. Where the polarisations differ much, a real film or powder can be far from their mean, depending on its grains' size and orientation. For the first polarisation, ε₁ is negative, and a flat face would reflect 71% of the light, so the coefficient says how fast light dies away inside the crystal, and not how much of a beam is absorbed. Strong transitions at lower photon energies push at least one polarisation's ε₁ near or below zero there. Local fields and those transitions' lifetimes would move and weaken that resonance, so the values at this wavelength are only rough.", "Sunlight (AM1.5G) offers 35.4 mA/cm² above the band gap of 1.32 eV, of which a film 500 nm thick on a mirror, with no reflection at its front, absorbs 33.7. With only the radiative loss of a perfect absorber with that gap, a film's efficiency would be 31.8%. That is as uncertain as the absorption near the edge.", "The shift exceeds the gap that it corrects, so the strength of the absorption near the edge is uncertain. Where that absorption is strong, the index is uncertain too, even at long wavelengths. In a magnet one shift for all transitions is crude, and those within an ion's own shell, which colour many such crystals, are missing. Its magnetic order, with its orbitals, has less symmetry than the given structure, and so adds to any difference between polarisations. Domains, or warmth, would average that part out. If p, d or f levels of Re form a band edge, spin–orbit coupling mixes them, which can brighten a weak or forbidden transition, though not one that parity forbids, and can shrink the spread between polarisations.", "HSE06 can hold up moments and open a false gap in a compound of a 4d or 5d metal that is really a metal, as many ruthenates and molybdates are.", "The remaining notes are on the crystal's structure and ground state.", "In its magnetic order, a distortion shifts atoms by up to 0.01 Å, which is averaged out in the structure that is given.", "The ground state's band edges weren't searched for again with spin–orbit coupling, so its gap with that may be too wide.", "Without a U, the gap in r²SCAN of a compound with moments on an open d shell can be several times too narrow."]}, "run_times": {"this_property": ["HSE06 single point with band energies (80 atoms, 8 k-points, bands at 3 k-points, spin-polarised): 7.3 min on 32 vCPUs (Intel Xeon).", "r²SCAN single point with independent-particle optics (80 atoms, 48 k-points, 713 bands, k·p interpolation between the k-points, spin-polarised): 13 min on 16 vCPUs (AMD EPYC).", "r²SCAN single point with independent-particle optics (80 atoms, 48 k-points, 1 k-point for the optics, 250 empty bands, spin-polarised): 7.2 min on 16 vCPUs (AMD EPYC).", "Together these used 9.2 vCPU-hours."]}}